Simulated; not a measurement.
{"formula": "Cs2YbCl4", "space_group": "I4/mmm", "property": "Seebeck coefficient against doping and temperature", "of": {"carriers": "electrons"}, "method": {"name": "Boltzmann equation at a constant relaxation time, on HSE06's bands with spin–orbit coupling, as our own script fitted them to its levels and r²SCAN's", "program": "The DFT code and BoltzTraP2 26.3.1", "known_error": "In our tests on 16 doped crystals with gaps under 1 eV in r²SCAN, it missed 66 measured coefficients by 20 μV/K in the median, and nine in ten by under 70."}, "notes": ["BoltzTraP2 interpolated the bands from 58 k-points that symmetry leaves distinct, and misses further points near the edges by about 1 meV.", "Each mass is that of one parabolic band with as many electrons and the same conductivity or Seebeck coefficient.", "The values without an axis are for grains of all orientations side by side.", "While one sign of carrier conducts, the coefficient depends on how the relaxation time changes with energy, and not on its length. The second set of values has scattering in proportion to the density of states, which in doped crystals missed measurements by more, nearly always falling short, and sometimes had the wrong sign.", "The highest power factor is sought among the dopings of 10¹⁷ to 10²¹ per cm³ that give the coefficient the carriers' own sign, and leave the Fermi level within 0.5 eV of the gap.", "Doping only moves the Fermi level in the static crystal's bands, which is crude at 10²¹ per cm³. Phonon drag and polarons are left out, and whether the crystal can be so doped or so heated isn't calculated.", "The remaining notes are on the crystal's structure and ground state.", "r²SCAN binds trivalent Yb too weakly, by about 0.6 eV for each Yb atom beyond its usual error, and divalent YbCl₂ by 0.4, in our tests against measurement.", "r²SCAN puts ytterbium's filled 4f states too high, so the real gap may be much wider than r²SCAN's.", "The ground state's two gaps alone don't show whether spin–orbit coupling has inverted the bands.", "With spin–orbit coupling a gap in r²SCAN+rVV10 is usually too narrow, unless the bands are inverted, so it needn't be nearer the real one than the gap without."], "caution": "Some of these results are doubtful; see the notes after them.", "structure": {"cell": {"a": 5.325, "c": 17.134}, "sites": [["Cs", "4e", 0, 0, 0.3571], ["Yb", "2a", 0, 0, 0], ["Cl", "4c", 0, 0.5, 0], ["Cl", "4e", 0, 0, 0.1585]], "relaxed_in": "r²SCAN+rVV10", "starting_structure": "a calculated one from the Materials Project"}, "values": {"net_doping_per_cm3": [1e+18, 1e+19, 1e+20, 1e+21], "seebeck_coefficient_microvolt_per_K": {"300 K": [-383, -195, -60, null], "600 K": [-475, -280, -107, null], "900 K": [-525, -328, -143, null]}, "seebeck_coefficient_with_scattering_by_density_of_states_microvolt_per_K": {"300 K": [-334, -153, -46, null], "600 K": [-430, -238, -80, null], "900 K": [-481, -285, -106, null]}, "seebeck_coefficient_by_axis_microvolt_per_K": {"a": {"300 K": [-383, -195, -60, null], "600 K": [-475, -280, -107, null], "900 K": [-526, -329, -145, null]}, "c": {"300 K": [-382, -194, -60, null], "600 K": [-475, -280, -107, null], "900 K": [-524, -327, -141, null]}}, "conductivity_over_relaxation_time_1e18_per_ohm_m_s": {"300 K": [0.066, 0.65, 6.7, null], "600 K": [0.066, 0.66, 6.7, null], "900 K": [0.065, 0.65, 6.5, null]}, "conductivity_over_relaxation_time_by_axis_1e18_per_ohm_m_s": {"a": {"300 K": [0.066, 0.65, 6.8, null], "600 K": [0.066, 0.66, 6.7, null], "900 K": [0.066, 0.66, 6.5, null]}, "c": {"300 K": [0.066, 0.65, 6.7, null], "600 K": [0.065, 0.65, 6.7, null], "900 K": [0.065, 0.65, 6.5, null]}}, "fermi_level_above_the_conduction_band_bottom_eV": {"300 K": [-0.05, 0.02, 0.18, null], "600 K": [-0.15, -0.03, 0.17, null], "900 K": [-0.28, -0.09, 0.15, null]}, "conductivity_mass_in_electron_masses": {"300 K": [0.43, 0.43, 0.42, null], "600 K": [0.43, 0.43, 0.42, null], "900 K": [0.43, 0.43, 0.43, null]}, "seebeck_mass_in_electron_masses": {"300 K": [0.42, 0.43, 0.44, null], "600 K": [0.43, 0.43, 0.42, null], "900 K": [0.43, 0.42, 0.41, null]}, "highest_power_factor_over_relaxation_time_1e10_W_per_m_K2_s": {"300 K": 2.9, "600 K": 8.0, "900 K": 13}, "doping_at_that_power_factor_per_cm3": {"300 K": 4e+19, "600 K": 6e+19, "900 K": 9e+19}, "seebeck_coefficient_at_that_power_factor_microvolt_per_K": {"300 K": -110, "600 K": -138, "900 K": -149}, "gap_of_these_bands_eV": 2.19}, "ground_state": {"method": "r²SCAN+rVV10", "program": "dft", "energy_above_hull_meV_per_atom": 6, "magnetic_order": "none"}, "notes_on_the_results": {"notes": ["The bands are r²SCAN's, corrected by a fit to HSE06's own levels at 54 k-points. Near the edges the fit misses a point that is left out of it by about 16 meV, on average.", "The bands have a gap of 2.19 eV, against a gap of 0.32 eV in r²SCAN with spin–orbit coupling. HSE06 places f bands only roughly, so these results would be unreliable if the narrow f bands of Yb lay near a band edge, which this calculation doesn't tell.", "Within 0.3 eV of their bottom, the conduction bands have minima at Γ (one valley). Near the conduction band's bottom the fit misses one of HSE06's own levels by 33 meV, so a valley there may be only the fit's, and the electrons' masses and coefficients may be well off.", "A null Seebeck coefficient at one doping is where the Fermi level would lie over 0.5 eV beyond the gap, which wasn't calculated."]}, "run_times": {"this_property": ["r²SCAN single point, 2 runs (7 atoms): 5 s (36 k-points) and 7 s (147 k-points) on 4 vCPUs (AMD EPYC).", "r²SCAN single point with band energies, 2 runs (7 atoms, 100 k-points): 7 s (bands at 3 k-points) and 13 s (bands at 60 k-points) on 4 vCPUs (AMD EPYC).", "r²SCAN+SOC single point with band energies, 3 runs (7 atoms, 72 k-points): from 9 s (bands at 20 k-points) to 29 s (bands at 43 k-points) on 16 vCPUs (Intel Xeon), summing to 49 s.", "r²SCAN+SOC single point with band energies, 2 runs (7 atoms, 72 k-points, bands at 8 k-points): 24 to 26 s each on 4 vCPUs (Intel Xeon).", "Gaussian-process model of a hybrid's correction to the bands, 4 runs: 1 to 2 s each on 4 vCPUs (AMD EPYC), summing to 5 s.", "HSE06+SOC single point with band energies, 3 runs (7 atoms, 32 k-points, light settings): from 9.3 min to 14 min (both of those: bands at 14 k-points) on 16 vCPUs (Intel Xeon), summing to 35 min.", "BoltzTraP2, band interpolation and Boltzmann transport (7 atoms, 8 bands, 58 irreducible k-points): 4 s on 4 vCPUs (AMD EPYC).", "BoltzTraP2, band interpolation and search for valleys (7 atoms, 8 bands, 58 irreducible k-points): 2 s on 4 vCPUs (AMD EPYC).", "Together these used 9.7 vCPU-hours."]}}